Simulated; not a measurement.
{"formula": "BaRh2B2", "space_group": "Fddd", "property": "optical response and colour of a metal", "method": {"name": "r²SCAN", "program": "dft", "known_error": "In our tests on 21 metals, its reflectance near 633 nm missed the measured one by 4 percentage points in the median, but by 19 to 28 in copper, TiN and AuAl₂, and in an earlier test by 38 in VN."}, "notes": ["The spectrum is that of independent particles, without local fields or spin–orbit coupling. The free electrons' damping isn't calculated, but taken as 0.1 eV. The transitions between bands are smeared by 0.1 eV, and their lifetimes, which would smooth peaks and dips, are left out.", "A reflectance is a flat surface's at normal incidence, and the colour is that of its mirror reflection in daylight. They and ε are means over polarisations. The film is free-standing and has that mean ε, and the sunlight is AM1.5G. The sphere is far smaller than the wavelength, and a value for a range is a mean over photon energy.", "The lowest plasmon is taken as the first energy at which ε₁ rises through zero with an ε₂ under 2, or under 5 if that zero is sharp. The strongest peak of energy loss can lie far higher. Over 8 eV ε₁ often grazes zero, so the plasmon can be many eV wide, and another zero could have counted. Its energy hasn't been tested against measurement."], "values": {"unscreened_plasma_energy_of_free_electrons_eV": 2.45, "least_unscreened_plasma_energy_over_polarisations_eV": 2.22, "polarisation_of_plasmon_and_onset": "along a", "lowest_plasmon_eV": 12.46, "interband_onset_eV": null, "reflectance_percent": {"450 nm": 47, "550 nm": 49, "633 nm": 46, "650 nm": 45}, "permittivity_at_633_nm": {"ε1": 11, "ε2": 17}, "interband_ε2": {"0.5 eV": 29, "0.75 eV": 31, "1 eV": 22, "1.25 eV": 14, "1.5 eV": 12, "2 eV": 18, "3 eV": 11, "5 eV": 6.4}, "colour_CIELAB": {"L*": 75, "a*": -1, "b*": 1, "C*": 2}, "sunlight_absorbed_by_an_opaque_piece_percent": 53, "daylight_through_a_10_nm_film_percent": 25, "width_of_hyperbolic_range_eV": 0.0, "absorption_of_a_small_sphere_in_water_um2_per_um3": {"400 to 700 nm": 15, "700 to 1350 nm": 6.5}, "mean_interband_ε2_from_800_to_2500_nm": 21}, "structure": {"origin_choice": 2, "cell": {"a": 6.208, "b": 9.519, "c": 10.827}, "sites": [["Ba", "8a", 0.125, 0.125, 0.125], ["Rh", "16g", 0.125, 0.125, 0.4938], ["B", "16f", 0.125, 0.4586, 0.125]], "relaxed_in": "r²SCAN", "starting_structure": "a calculated one from the Open Quantum Materials Database"}, "ground_state": {"method": "r²SCAN", "program": "dft", "energy_above_hull_meV_per_atom": 47, "magnetic_order": "none"}, "notes_on_the_results": {"notes": ["The free electrons' plasma energy is 2.45 eV (2.7 along a, 2.3 along b and 2.2 along c). The plasmon is given for light polarised along a, where the crystal conducts best. That polarisation's ε₁ first rises through zero at 0.56 eV, but with an ε₂ of 22 that is too damped to count as a plasmon. The lowest zero that is sharp, or has little loss, is the plasmon at 12.46 eV.", "Up to 8 eV, the mean ε₂ of the transitions between bands has a local peak of 20 at 2.1 eV. For light polarised along a, the ε₂ of the transitions between bands is already over 1 at 0.3 eV, the lowest energy that is looked at, so no onset is given. A clear window, in which it stays under 1 just above the plasmon, is looked for only where the plasmon lies under 5 eV.", "At 633 nm, depending on the polarisation, it reflects 42% along a, 51% along b and 43% along c, a contrast of 9 points.", "Between 0.5 and 5 eV, a small sphere of it in water absorbs with its most prominent peak at 1.36 eV, where its cross-section for each volume is 8.7 μm² per μm³ and ε is −0.59 + 8.6i for the polarisation that absorbs most. By 5 eV that cross-section has risen further, to 55. The sphere's plasmon needs ε₁ near −3.5 and a small ε₂.", "From 5.64 eV to 6.32 eV, ε₁ is negative for one polarisation and positive for another, and that is the widest of several such stretches. But to count as hyperbolic it has to be larger in size than ε₂ in both, and no such range is 0.05 eV wide. Within that stretch it comes nearest at 5.96 eV, where ε is 3.1 + 5.7i along a, −0.41 + 6.3i along b and 0.72 + 6.8i along c.", "The remaining notes are on the crystal's structure and ground state.", "The crystal lies 47 meV per atom above another structure of this formula, a measured one (COD 7209430) in space group I4/mmm."]}, "run_times": {"this_property": ["r²SCAN single point with independent-particle optics (10 atoms, 360 k-points, 131 bands, k·p interpolation between the k-points): 1.7 min on 4 vCPUs (AMD EPYC)."]}}